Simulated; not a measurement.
{"formula": "Na2MgInF7", "space_group": "Pnma", "property": "relaxed structure and formation energy", "method": {"name": "r²SCAN", "program": "dft", "known_error": "On oxides and halides in our tests, it missed measured formation enthalpies by 0.07 eV per atom and volumes by 1% on average. Its competing phases and elements may have used any of our builds. Put on one zero, their energies agreed within 0.13 meV per atom in nine of ten, but about one magnetic run in fifty ended in another state."}, "notes": ["The hull is built from a list of measured and predicted phases of these elements, in the same method. Most of those were relaxed by a learned potential and then loosely by DFT, which in a few left the potential's cell as it was.", "A label such as Na1 counts that element's sites, in the structure's order.", "The formation energy is relative to bcc Na, hcp Mg, tetragonal In and F₂ molecules.", "Our list of phases has no other structure of this formula, so none was compared.", "The gap of a halide in r²SCAN is typically 25 to 35% too narrow, by our tests."], "caution": "Some of these results are doubtful; see the notes after them.", "structure": {"cell": {"a": 10.229, "b": 7.282, "c": 7.459}, "sites": [["Na", "4a", 0, 0, 0], ["Na", "4c", 0.232, 0.25, 0.2584], ["Mg", "4b", 0, 0, 0.5], ["In", "4c", 0.2263, 0.25, 0.7321], ["F", "4c", 0.0661, 0.25, 0.4872], ["F", "4c", 0.1367, 0.25, 0.9836], ["F", "4c", 0.3451, 0.25, 0.5101], ["F", "8d", 0.1248, -0.007, 0.704], ["F", "8d", 0.1353, 0.5538, 0.3207]], "relaxed_in": "r²SCAN", "before_relaxation": {"source": "a measured one from the Crystallography Open Database", "space_group": "Pnma", "cell": {"a": 10.435, "b": 7.345, "c": 7.553}, "sites": [["Na", "4a", 0, 0, 0], ["Na", "4c", 0.232, 0.25, 0.2628], ["Mg", "4b", 0, 0, 0.5], ["In", "4c", 0.2381, 0.25, 0.7505], ["F", "4c", 0.0294, 0.25, 0.4431], ["F", "4c", 0.1426, 0.25, 0.9918], ["F", "4c", 0.3375, 0.25, 0.5166], ["F", "8d", 0.1262, 0.0241, 0.6971], ["F", "8d", 0.1352, 0.5499, 0.325]]}}, "values": {"formation_energy_eV_per_atom": -3.186, "energy_above_hull_meV_per_atom": 0, "cohesive_energy_eV_per_atom": 4.31, "band_gap_eV": 5.98, "gap_is_direct": false, "least_direct_gap_eV": 6.0, "density_g_per_cm3": 3.8, "volume_Å3_per_atom": 12.63, "magnetic_order": "none", "dimensions_of_bonding": 3, "is_polar": false, "nearest_neighbours_Å": {"Mg–F": 1.94, "In–F": 2.05, "Na–F": 2.21}, "neighbours": {"Na1": "8 F at 2.30 to 2.79 Å [distorted NaF₈ cube]", "Na2": "7 F at 2.21 to 2.47 Å", "Mg": "6 F (2 at 1.94, 2 at 1.96 and 2 at 1.99 Å) [MgF₆ octahedron, angles 81 to 99°]", "In": "7 F (6 at 2.05 to 2.15 and 1 at 2.45 Å)", "F1": "2 Mg at 1.94 Å (139° apart), 1 Na at 2.41 Å and 1 In at 2.45 Å", "F2 and F3": "1 In at 2.05 to 2.09 Å and 3 Na at 2.21 to 2.41 Å", "F4": "1 Mg at 1.99 Å, 1 In at 2.15 Å and 2 Na at 2.33 and 2.55 Å", "F5": "1 Mg at 1.96 Å, 1 In at 2.12 Å and 2 Na at 2.47 and 2.79 Å"}, "shortest_distances_of_other_pairs_Å": {"Mg–In": 3.42, "Na–Mg": 3.49, "Na–In": 3.53, "Na–Na": 3.56, "Mg–Mg": 3.64}, "lowest_mixture_of_other_formulas": [{"formula": "NaInF4", "space_group": "P2_1", "share_of_atoms": 0.545, "formation_energy_eV_per_atom": -2.9, "structure_is_from": "our own calculations"}, {"formula": "NaMgF3", "space_group": "Pnma", "share_of_atoms": 0.455, "formation_energy_eV_per_atom": -3.513, "structure_is_from": "the Materials Project"}], "energy_above_that_mixture_meV_per_atom": -7}, "measured": ["Measured at an unlisted temperature: a = 10.435 Å, b = 7.345 Å and c = 7.553 Å (Caramanian et al., Journal of Solid State Chemistry, 2001; COD 9012254). The relaxed volume is 4.0% smaller. In the measured cell, the relaxed fractional coordinates put the farthest atom 0.51 Å from its measured place. One In atom's 6 nearest F in the measured crystal lie at a mean of 2.06 Å, and in the relaxed one the same atoms lie at a mean of 2.11 Å. Either the calculation or the measurement may be at fault, since published coordinates are often much less sure than the cell.", "Measured: volume 13.16 Å³/atom (diffraction)."], "notes_on_the_results": {"notes": ["DFT reaches this structure both by itself and after a learned potential has taken the relaxation's first steps. No distortion of lower symmetry was looked for, except any that an order of spins or orbitals brings, so the crystal may be unstable against one.", "The crystal's relaxation moved far from the starting structure.", "Through its 8 F, Na1 shares edges with 6 Na, 2 Mg and 4 In. Through its 7 F, Na2 shares edges with 4 Na, 2 Mg and 3 In, and corners with 2 Mg and 1 In. Through its 6 F, Mg shares edges with 4 Na and 2 In, and corners with 2 Na, 2 Mg (Mg–F–Mg 139°) and 2 In. Through its 7 F, In shares edges with 7 Na and 2 Mg, and corners with 1 Na and 2 Mg.", "No moments survive from a start with parallel spins.", "The band gap is indirect, from the zone-boundary point k = (0, 0.5, 0.5) to Γ. The least direct gap lies at Γ. Here k is in the reciprocal axes of the conventional cell."]}, "run_times": {"relaxation_and_ground_state": ["The learned potential PET-MAD, first guess at the structure, which DFT may not use (44 atoms): 18 s on 4 vCPUs (AMD EPYC).", "r²SCAN single point, 3 runs (44 atoms): from 12 s (3×3×3 k-mesh, spin-polarised) to 17 s (24 k-points, spin-polarised) on 16 vCPUs (AMD EPYC), summing to 43 s.", "r²SCAN relaxation, 2 runs (44 atoms): 17 s (24 k-points, 6 steps) and 20 s (18 k-points, 7 steps) on 16 vCPUs (AMD EPYC).", "r²SCAN single point with band energies, 2 runs (44 atoms, 24 k-points): 11 s (bands at 8 k-points) and 18 s (bands at 43 k-points) on 16 vCPUs (AMD EPYC).", "Together these used 30 vCPU-minutes."]}}